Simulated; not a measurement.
{"formula": "NaLi3Ge2", "space_group": "Pnma", "property": "surface energy and work function", "of": {"face": "(1 0 0)", "termination": "Na, with Li at 0.76 Å beneath it as cut"}, "method": {"name": "r²SCAN on a slab", "program": "dft", "known_error": "In our r²SCAN tests, work functions were 0.2 eV too low on average and up to 0.7 (37 faces of 16 crystals), and five elements' mean surface energies within 21% of measurement; compounds' are untested."}, "notes": ["The surface stress is rough: in our test on one face of a metal, it went from 0.8 to 1.9 N/m with the mesh and the thickness.", "The cut parts a slightly buckled plane of atoms, and a face that ends in the whole plane can have very different values.", "The slab is bare and stoichiometric. A learned potential (PET-OMat) chose its cut and starting positions, from which r²SCAN relaxed it. A reconstruction may have been missed, and no other thickness was tried."], "structure": {"cell": {"a": 12.657, "b": 4.435, "c": 7.746}, "sites": [["Na", "4c", 0.0047, 0.25, 0.173], ["Li", "4c", 0.0644, 0.25, 0.5741], ["Li", "4c", 0.252, 0.25, 0.2276], ["Li", "4c", 0.2813, 0.25, 0.5631], ["Ge", "4c", 0.1652, 0.25, 0.8823], ["Ge", "4c", 0.3529, 0.25, 0.904]], "relaxed_in": "r²SCAN", "starting_structure": "a calculated one from the Materials Cloud three-dimensional crystals database, as copied in the data set Massive Atomic Diversity", "slab": {"atoms": 24, "thickness_A": 12.7, "surface_cell": {"a": 4.44, "b": 7.75, "gamma": 90.0}}}, "values": {"surface_energy_J_per_m2": 0.5, "work_function_eV": 1.72, "tensile_surface_stress_averaged_over_directions_N_per_m": 0.0, "outer_atoms_move_out_from_slab_middle_A": {"Na": -0.33}}, "ground_state": {"method": "r²SCAN", "program": "dft", "energy_above_hull_meV_per_atom": 0, "magnetic_order": "none"}, "notes_on_the_results": {"notes": ["The cut breaks 23.3 Na–Li (3.08 to 3.37 Å), 11.6 Na–Ge (3.12 Å), 5.8 Li–Ge (2.68 Å), 5.8 Li–Li (2.98 Å) and 5.8 Na–Na (3.48 Å) bonds per nm², for the two new faces together."]}, "run_times": {"this_property": ["The learned potential PET-OMat, first guess at the structure, which DFT may not use (24 atoms): 7 s on 4 vCPUs (Intel Xeon).", "The learned potential PET-OMat, screening and relaxations of candidate slabs, 4 runs: from 87 s (at most 112 atoms, 1 face) to 8.9 min (at most 112 atoms, 12 faces) on 16 vCPUs, summing to 16 min.", "r²SCAN relaxation in a fixed cell, 4 runs (cell with vacuum): from 16 s (24 atoms, 45 k-points, 4 steps) to 4.3 min (96 atoms, 15 k-points, 9 steps) on 16 vCPUs (AMD EPYC), summing to 6.2 min.", "r²SCAN single point, 8 runs: from 20 s (24 atoms, 91 k-points, cell with vacuum) to 3.4 min (96 atoms, 35 k-points, cell with vacuum) on 16 vCPUs (AMD EPYC), summing to 8.7 min.", "Together these used 8.3 vCPU-hours.", "These runs were for 4 cuts of its faces together."]}}